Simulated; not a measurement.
{"material": "amorphous SiO₂/largely crystalline HfO₂ with an oxide layer of 50% La and 50% Nb", "family": "dipole layers between amorphous silica and largely crystalline hafnia", "design": {"dopant": "La", "codopant": "Nb", "share": 50}, "added_cations_1e14_per_cm2": {"La": 3.63, "Nb": 3.63}, "method": "Learned potentials made this structure. NEP89 quenched the two films, and PET-MAD relaxed them, and then, with every mass set to 25 u, melted the middle of the stack at 5000 K, held it at 3200 K for 4.5 ps, cooled it to 1400 K in 9 ps and then to 100 K, and relaxed it. r²SCAN at 500 eV (PAW, Γ point, dipole correction) then relaxed it for up to 12 steps, towards 0.12 eV/Å. Atoms tagged 0 stayed where the potentials put them, and those tagged 2 moved as one body. The undoped stacks' and crystalline oxides' values were calculated beforehand in the DFT code, with the same PAW files. A threshold shift is the vacuum step of a blank, which is the same stack with a layer of HfO₂, less this stack's.", "check_against_measurements": "This method missed its check: for six elements, differences between mean shifts were 0.32 V off, where 0.25 was allowed and predicting no change gives 0.44. That supports a large change's direction, and not its size. The other quantities are unchecked. No measured shift was compared for Nb.", "limits": "There is no silicon channel, gate metal or fixed charge, and the layer was put at the interface by hand. The potentials have no explicit long-range electrostatics. PET-MAD's energies favour large dipoles more than r²SCAN's do, so it probably exaggerates differences between layers. The slab's free faces can set its gap. The melt's height is fixed by an assumed volume for each oxide, which the added thickness mostly repeats.", "note": "This is one small glass. Its step scatters from glass to glass by 0.6 to 1.2 V, depending on the layer, so only the mean of many is a prediction. A state's shares are as the DFT code divides it among the atoms, and another division would give other shares.", "zero_of_the_shifts": "The blank only adds HfO₂ to HfO₂, which should shift nothing, yet its vacuum step lies 0.26 ± 0.05 V from that of the stack with no layer, for an unknown cause. So the zero of these shifts is unsure by about that much, and those from the blank were mostly more negative than the measured ones.", "threshold_shift_of_all_cells_V": {"mean": -0.347, "standard_error": 0.067, "cells": 127, "mean_from_the_stack_with_no_layer": -0.077}, "r2SCAN": {"vacuum_step_hafnia_less_silica_eV": -1.172, "slab_gap_eV": 3.733, "highest_filled_state_shares": {"O": 0.94, "Si": 0.0, "Hf": 0.03, "Nb": 0.0, "La": 0.03}, "lowest_empty_state_shares": {"O": 0.33, "Si": 0.0, "Hf": 0.03, "Nb": 0.6, "La": 0.03}, "threshold_shift_V": -0.669, "largest_force_left_eV_per_angstrom": 0.111, "dopants": {"La": {"effective_coordination_number": 5.71, "oxygen_bond_angstrom": 2.45, "share_of_its_oxygens_on_Si": 0.15, "share_of_its_oxygens_on_Hf": 0.55}, "Nb": {"effective_coordination_number": 4.2, "oxygen_bond_angstrom": 1.889, "share_of_its_oxygens_on_Si": 0.24, "share_of_its_oxygens_on_Hf": 0.41}}, "Si_O_Si_bridges": 45, "oxygens_on_one_Si": 6, "O_O_bonds": 0}, "structure_from_the_learned_potentials": {"cell_angstrom": [10.5, 10.5, 30.0], "elements": "O Si O Si O O Si Si O Si O Si O O O O Si O O O O Si Si O O O Si O O O O O Si O O O O Si O O O O Si O O Si Si Si O O O Si O O Si O O O O O O Si Si O O O O O Si Si Si Si O Hf O O Hf O O O Hf Hf O O O Hf O Hf O Hf O O Hf O O O O Hf O O O O O Hf Hf O O Hf Hf O O Hf Hf O Hf O O Hf O O O O O O O O Hf O Hf O Hf O O O O O O Hf O O O Hf Hf Hf O O Nb O La Nb O Nb La Nb O O O O O O O O O O O O La La", "tags": "001110000111110001010111100110010101011101101011111100110110000000000011112222222112121111212222121111112121222222222121111222211122121211112111111111111111111111111111", "positions_angstrom": [[10.264, 2.8, 5.576], [2.263, 7.018, 7.12], [3.613, 6.624, 11.238], [7.643, 0.319, 12.138], [1.625, 5.513, 10.667], [3.798, 2.827, 8.365], [10.419, 5.594, 7.616], [8.931, 3.667, 6.085], [3.517, 6.931, 6.117], [6.115, 6.796, 13.861], [4.858, 1.485, 10.268], [3.718, 2.617, 9.962], [8.311, 4.328, 11.674], [2.365, 10.202, 19.338], [2.628, 7.058, 8.701], [5.298, 7.05, 7.941], [6.586, 6.3, 8.533], [8.914, 9.946, 12.665], [7.691, 7.498, 8.598], [8.909, 6.682, 10.771], [1.378, 5.684, 6.937], [2.623, 0.593, 13.967], [5.041, 9.46, 12.634], [8.976, 2.424, 9.962], [0.62, 0.262, 11.125], [4.754, 1.205, 6.424], [3.985, 2.627, 6.761], [7.201, 0.19, 10.575], [2.1, 1.673, 12.876], [5.816, 10.239, 8.395], [1.142, 0.468, 6.206], [6.36, 10.352, 13.0], [9.658, 3.0, 8.646], [5.16, 7.981, 13.295], [2.437, 2.69, 6.213], [2.605, 4.781, 13.117], [10.167, 6.987, 8.392], [7.682, 5.764, 11.288], [3.897, 3.96, 10.854], [4.948, 9.476, 10.984], [7.506, 3.908, 5.299], [1.482, 8.305, 10.689], [5.676, 0.09, 10.001], [3.308, 9.922, 7.516], [0.045, 2.759, 11.927], [5.055, 7.336, 6.354], [0.58, 9.52, 10.085], [9.07, 7.568, 9.432], [6.588, 5.696, 10.066], [8.07, 1.87, 12.396], [9.543, 9.027, 9.908], [2.964, 5.107, 11.602], [1.452, 8.335, 6.612], [1.031, 9.946, 8.613], [2.31, 6.965, 10.275], [2.212, 2.113, 10.309], [5.306, 8.948, 6.13], [3.775, 10.183, 13.303], [7.103, 6.397, 12.65], [5.923, 6.235, 5.488], [10.247, 4.506, 8.798], [1.723, 9.815, 7.191], [6.281, 4.722, 6.06], [6.855, 5.044, 7.549], [4.933, 3.802, 6.132], [8.547, 2.899, 7.468], [9.44, 5.187, 6.395], [0.447, 2.175, 8.061], [0.943, 2.064, 6.492], [4.836, 10.209, 7.089], [1.239, 1.711, 11.521], [8.973, 2.884, 11.515], [0.772, 7.797, 20.56], [0.49, 9.341, 19.25], [0.634, 6.399, 24.638], [0.629, 8.84, 24.7], [9.383, 2.453, 24.277], [2.379, 6.448, 22.679], [4.129, 6.398, 24.636], [2.38, 1.2, 22.695], [2.38, 7.694, 24.268], [4.152, 3.92, 19.317], [7.621, 2.625, 20.827], [9.38, 9.173, 22.886], [5.797, 8.009, 18.891], [5.882, 2.452, 24.277], [4.211, 0.083, 21.044], [5.918, 1.45, 20.584], [7.418, 4.838, 17.097], [2.381, 6.453, 20.583], [5.877, 6.452, 22.679], [9.44, 0.821, 15.265], [0.633, 5.035, 23.161], [2.38, 3.918, 22.88], [7.631, 8.841, 24.701], [0.631, 3.597, 24.696], [7.638, 0.068, 20.986], [9.38, 7.696, 24.27], [9.095, 2.788, 18.787], [4.116, 7.795, 20.901], [5.804, 5.26, 19.158], [9.403, 5.332, 18.943], [4.195, 2.612, 20.901], [9.441, 6.661, 20.544], [4.131, 10.287, 23.177], [0.506, 0.073, 21.017], [9.383, 6.448, 22.683], [0.503, 3.971, 19.02], [7.632, 10.288, 23.18], [5.882, 3.923, 22.882], [7.632, 1.155, 24.654], [2.381, 2.45, 24.278], [0.631, 10.287, 23.178], [9.384, 3.918, 22.878], [7.634, 5.035, 23.159], [0.634, 1.153, 24.654], [4.129, 8.839, 24.698], [9.339, 1.423, 20.523], [4.132, 1.153, 24.653], [1.519, 6.423, 16.308], [4.105, 5.268, 21.018], [0.699, 2.492, 20.365], [5.935, 2.749, 18.881], [5.882, 9.177, 22.89], [7.634, 3.598, 24.692], [5.881, 1.204, 22.695], [5.88, 7.695, 24.268], [2.871, 7.479, 18.796], [7.634, 9.209, 19.269], [7.618, 7.801, 20.723], [4.13, 5.034, 23.161], [2.38, 9.173, 22.887], [7.684, 5.31, 20.981], [9.382, 1.199, 22.696], [9.39, 7.977, 18.926], [7.629, 6.4, 24.632], [9.659, 8.346, 15.032], [2.473, 1.361, 20.512], [0.576, 5.299, 21.003], [9.318, 0.04, 19.016], [4.13, 3.596, 24.694], [7.541, 4.078, 19.349], [4.186, 9.235, 19.471], [5.836, 6.685, 20.573], [4.322, 7.226, 16.221], [1.128, 8.954, 17.31], [5.812, 8.562, 16.574], [5.868, 0.049, 19.046], [9.193, 6.749, 16.567], [5.809, 4.533, 16.103], [5.802, 10.118, 15.729], [9.981, 9.925, 14.262], [8.987, 2.888, 16.297], [2.592, 7.774, 16.991], [9.816, 4.755, 15.326], [0.687, 3.402, 17.164], [7.581, 8.703, 17.27], [6.312, 2.844, 15.71], [1.374, 10.051, 14.196], [3.075, 2.228, 18.729], [6.838, 7.338, 15.23], [3.006, 1.456, 15.257], [5.466, 5.379, 14.41], [4.254, 4.108, 17.017], [2.328, 4.921, 19.15], [4.016, 9.417, 17.375], [4.558, 1.347, 16.924], [1.668, 4.367, 15.167]]}, "structure_after_r2SCAN": {"cell_angstrom": [10.5, 10.5, 30.0], "elements": "O Si O Si O O Si Si O Si O Si O O O O Si O O O O Si Si O O O Si O O O O O Si O O O O Si O O O O Si O O Si Si Si O O O Si O O Si O O O O O O Si Si O O O O O Si Si Si Si O Hf O O Hf O O O Hf Hf O O O Hf O Hf O Hf O O Hf O O O O Hf O O O O O Hf Hf O O Hf Hf O O Hf Hf O Hf O O Hf O O O O O O O O Hf O Hf O Hf O O O O O O Hf O O O Hf Hf Hf O O Nb O La Nb O Nb La Nb O O O O O O O O O O O O La La", "tags": "001110000111110001010111100110010101011101101011111100110110000000000011112222222112121111212222121111112121222222222121111222211122121211112111111111111111111111111111", "positions_angstrom": [[10.264, 2.8, 5.576], [2.263, 7.018, 7.12], [3.604, 6.602, 11.223], [7.654, 0.254, 12.098], [1.626, 5.486, 10.622], [3.798, 2.827, 8.365], [10.419, 5.594, 7.616], [8.931, 3.667, 6.085], [3.517, 6.931, 6.117], [6.051, 6.596, 13.749], [4.836, 1.44, 10.277], [3.726, 2.588, 9.953], [8.326, 4.264, 11.652], [2.359, 10.004, 19.124], [2.628, 7.058, 8.701], [5.298, 7.05, 7.941], [6.586, 6.3, 8.533], [8.891, 9.803, 12.547], [7.691, 7.498, 8.598], [8.936, 6.634, 10.743], [1.378, 5.684, 6.937], [2.595, 0.421, 13.882], [5.073, 9.364, 12.579], [9.001, 2.381, 9.953], [0.602, 0.242, 11.104], [4.754, 1.205, 6.424], [3.985, 2.627, 6.761], [7.205, 0.194, 10.54], [2.1, 1.576, 12.856], [5.816, 10.239, 8.395], [1.142, 0.468, 6.206], [6.362, 10.295, 12.949], [9.658, 3.0, 8.646], [5.209, 7.883, 13.233], [2.437, 2.69, 6.213], [2.6, 4.699, 13.032], [10.167, 6.987, 8.392], [7.719, 5.702, 11.248], [3.928, 3.948, 10.806], [4.987, 9.4, 10.931], [7.506, 3.908, 5.299], [1.469, 8.284, 10.686], [5.678, 0.066, 9.993], [3.308, 9.922, 7.516], [0.064, 2.725, 11.924], [5.055, 7.336, 6.354], [0.568, 9.497, 10.072], [9.069, 7.555, 9.427], [6.605, 5.666, 10.048], [8.124, 1.788, 12.399], [9.533, 9.015, 9.896], [2.97, 5.073, 11.54], [1.452, 8.335, 6.612], [1.031, 9.946, 8.613], [2.301, 6.949, 10.268], [2.215, 2.103, 10.303], [5.306, 8.948, 6.13], [3.776, 10.054, 13.218], [7.144, 6.332, 12.602], [5.923, 6.235, 5.488], [10.247, 4.506, 8.798], [1.723, 9.815, 7.191], [6.281, 4.722, 6.06], [6.855, 5.044, 7.549], [4.933, 3.802, 6.132], [8.547, 2.899, 7.468], [9.44, 5.187, 6.395], [0.447, 2.175, 8.061], [0.943, 2.064, 6.492], [4.836, 10.209, 7.089], [1.246, 1.674, 11.502], [8.993, 2.824, 11.508], [0.771, 7.593, 20.319], [0.489, 9.145, 19.001], [0.638, 6.204, 24.377], [0.633, 8.646, 24.438], [9.388, 2.258, 24.015], [2.384, 6.253, 22.418], [4.133, 6.203, 24.375], [2.385, 1.006, 22.434], [2.384, 7.499, 24.007], [4.165, 3.728, 19.071], [7.616, 2.426, 20.585], [9.384, 8.978, 22.625], [5.752, 7.794, 18.617], [5.887, 2.258, 24.016], [4.226, -0.108, 20.793], [5.925, 1.246, 20.331], [7.451, 4.535, 16.873], [2.378, 6.258, 20.319], [5.881, 6.257, 22.417], [9.384, 0.476, 15.183], [0.637, 4.84, 22.9], [2.385, 3.724, 22.618], [7.636, 8.646, 24.44], [0.635, 3.402, 24.434], [7.642, -0.133, 20.73], [9.385, 7.502, 24.008], [9.114, 2.58, 18.58], [4.107, 7.591, 20.656], [5.817, 5.062, 18.9], [9.411, 5.129, 18.691], [4.208, 2.427, 20.658], [9.444, 6.46, 20.287], [4.135, 10.092, 22.916], [0.485, -0.134, 20.761], [9.388, 6.254, 22.421], [0.506, 3.765, 18.808], [7.636, 10.094, 22.918], [5.886, 3.728, 22.621], [7.636, 0.96, 24.393], [2.386, 2.256, 24.016], [0.635, 10.092, 22.917], [9.389, 3.724, 22.616], [7.638, 4.84, 22.897], [0.638, 0.959, 24.393], [4.133, 8.644, 24.436], [9.34, 1.217, 20.274], [4.136, 0.958, 24.392], [1.415, 6.235, 16.188], [4.112, 5.072, 20.753], [0.714, 2.288, 20.137], [5.941, 2.534, 18.631], [5.886, 8.982, 22.628], [7.639, 3.403, 24.431], [5.886, 1.01, 22.434], [5.884, 7.5, 24.007], [2.819, 7.305, 18.546], [7.655, 9.012, 19.004], [7.602, 7.6, 20.446], [4.135, 4.84, 22.899], [2.384, 8.979, 22.625], [7.689, 5.113, 20.723], [9.386, 1.005, 22.435], [9.403, 7.779, 18.686], [7.633, 6.206, 24.371], [9.657, 8.018, 14.766], [2.485, 1.173, 20.26], [0.578, 5.092, 20.741], [9.317, -0.159, 18.758], [4.134, 3.401, 24.432], [7.547, 3.869, 19.1], [4.164, 9.037, 19.241], [5.832, 6.482, 20.316], [4.187, 7.122, 15.883], [1.109, 8.848, 17.041], [5.746, 8.34, 16.428], [5.872, -0.168, 18.793], [9.144, 6.475, 16.358], [5.843, 4.333, 15.812], [5.841, 9.876, 15.563], [9.967, 9.655, 14.121], [9.011, 2.625, 16.096], [2.52, 7.618, 16.738], [9.82, 4.474, 15.111], [0.694, 3.155, 16.97], [7.57, 8.458, 17.041], [6.308, 2.648, 15.399], [1.358, 9.863, 14.037], [3.103, 2.022, 18.49], [6.734, 6.917, 15.209], [2.963, 1.24, 15.198], [5.366, 5.142, 14.11], [4.308, 3.921, 16.756], [2.339, 4.717, 18.893], [3.995, 9.232, 17.17], [4.622, 1.158, 16.729], [1.668, 4.169, 15.03]]}, "run_times": ["melt and quench of 2 cells with the learned potential PET-MAD, 64 runs (168 atoms): 2,417 to 5,120 s each on 4 vCPUs (AMD EPYC, Intel Xeon).", "r²SCAN relaxation, 127 runs (168 atoms): 125 to 1,059 s each on 16 vCPUs (AMD EPYC, Intel Xeon).", "HSE06 single point, 4 runs (168 atoms): 414 to 1,059 s each on 16 vCPUs (AMD EPYC, Intel Xeon)."]}